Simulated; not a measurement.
{"series": "Exchange of Cl in MoCl4(PMe3)2 with a co-reactant, in the gas", "what_changes": "the co-reactant", "about": "These values are gathered from the members' own records, and the series may have further members that aren't given here. A pair of members is compared in the methods that have both. The methods disagree on it if two put it in opposite orders, each by more than any stated margin, and it's otherwise too close to tell if one is within that margin. Signs are counted likewise. A percentage is null where the mean size is within the margin. Agreement between methods doesn't show that they're right.", "quantities": [{"quantity": "the reaction's enthalpy at 298 K, in kJ/mol", "methods_and_checks": ["Single points, in Gaussian bases, on PBE0-D3(BJ) structures, with shared vibrational and spin–orbit terms. CCSD(T) is in a triple-zeta basis, with MP2's correction to quadruple zeta. A member may never have been made. The check that follows covers only the members that are marked as within it. On 30 measured exchange enthalpies (nearly all the mean, per ligand, of replacing all of a centre's halides, methyls or hydrides with HF or water), ωB97M-V is off by a mean of 5 kJ/mol (11%), and passes the marks that were set beforehand."], "members": [{"member": "H2, which leaves H on the centre and gives H–Cl", "ωB97M-V": 82.8, "PBE0-D3(BJ)": 80.7, "r²SCAN-D4": 93.8, "ωB97M(2)": 87.2}, {"member": "SiH4, which leaves H on the centre and gives SiH3–Cl", "ωB97M-V": 9.0, "PBE0-D3(BJ)": 9.0, "r²SCAN-D4": 16.3, "ωB97M(2)": 15.2}, {"member": "NH3, which leaves NH2 on the centre and gives H–Cl", "ωB97M-V": 41.5, "PBE0-D3(BJ)": 48.7, "r²SCAN-D4": 51.3, "ωB97M(2)": 41.5}], "agreement": {"margin": 4.0, "all methods": {"on_each_member's_sign": {"agree": 3, "disagree": 0}, "on_each_pair's_order": {"agree": 3, "disagree": 0}}, "PBE0-D3(BJ) against ωB97M-V": {"on_each_member's_sign": {"agree": 3, "disagree": 0}, "on_each_pair's_order": {"agree": 3, "disagree": 0}, "mean_difference": 1.7, "mean_absolute_difference_as_percent_of_the_mean_size": 7.0, "mean_absolute_difference_in_changes_between_members_as_percent_of_their_mean_size": 12.6}, "r²SCAN-D4 against ωB97M-V": {"on_each_member's_sign": {"agree": 3, "disagree": 0}, "on_each_pair's_order": {"agree": 3, "disagree": 0}, "mean_difference": 9.37, "mean_absolute_difference_as_percent_of_the_mean_size": 21.1, "mean_absolute_difference_in_changes_between_members_as_percent_of_their_mean_size": 5.0}, "ωB97M(2) against ωB97M-V": {"on_each_member's_sign": {"agree": 3, "disagree": 0}, "on_each_pair's_order": {"agree": 3, "disagree": 0}, "mean_difference": 3.53, "mean_absolute_difference_as_percent_of_the_mean_size": 8.0, "mean_absolute_difference_in_changes_between_members_as_percent_of_their_mean_size": 8.4}}}, {"quantity": "the saddle point's enthalpy over the separate reactants at 298 K, in kJ/mol", "methods_and_checks": ["Single points, in Gaussian bases, on PBE0-D3(BJ) structures, with shared vibrational and spin–orbit terms. CCSD(T) is in a triple-zeta basis, with MP2's correction to quadruple zeta. A member may never have been made. The check that follows covers only the members that are marked as within it. A check on 9 measured activation energies (of β-hydride elimination from alkyls of B, Al and Ga, and of the decay of SiH4, Si2H6 and GeH4) missed its marks, as only 5 gave a saddle in PBE0. With ωB97M-V added for such saddles, 9 of the same cases give one, and ωB97M-V is off by a mean of 10 kJ/mol (6.3%), and most on Si2H6, whose saddle lies under its products. Its changes between like molecules are 83% off, and too few are clear for a verdict. Any complex of the two reactants isn't calculated here. Where a Lewis acid meets a base such as NH3 or H2O, the barrier from their complex can be higher by 100 kJ/mol or more."], "members": [{"member": "H2, which leaves H on the centre and gives H–Cl", "note": "Oxidative addition followed by reductive elimination, a common path on a centre with d electrons to spare, wasn't searched.", "ωB97M-V": 99.4, "PBE0-D3(BJ)": 104.1, "r²SCAN-D4": 112.6, "ωB97M(2)": 105.1}, {"member": "SiH4, which leaves H on the centre and gives SiH3–Cl", "note": "Oxidative addition followed by reductive elimination, a common path on a centre with d electrons to spare, wasn't searched. ", "ωB97M-V": 137.6, "PBE0-D3(BJ)": 129.0, "r²SCAN-D4": 139.3, "ωB97M(2)": 145.2}, {"member": "NH3, which leaves NH2 on the centre and gives H–Cl", "ωB97M-V": 55.8, "PBE0-D3(BJ)": 44.8, "r²SCAN-D4": 47.2, "ωB97M(2)": 57.4}], "agreement": {"margin": 4.0, "all methods": {"on_each_member's_sign": {"agree": 3, "disagree": 0}, "on_each_pair's_order": {"agree": 3, "disagree": 0}}, "PBE0-D3(BJ) against ωB97M-V": {"on_each_member's_sign": {"agree": 3, "disagree": 0}, "on_each_pair's_order": {"agree": 3, "disagree": 0}, "mean_difference": -4.97, "mean_absolute_difference_as_percent_of_the_mean_size": 8.3, "mean_absolute_difference_in_changes_between_members_as_percent_of_their_mean_size": 19.2}, "r²SCAN-D4 against ωB97M-V": {"on_each_member's_sign": {"agree": 3, "disagree": 0}, "on_each_pair's_order": {"agree": 3, "disagree": 0}, "mean_difference": 2.1, "mean_absolute_difference_as_percent_of_the_mean_size": 8.0, "mean_absolute_difference_in_changes_between_members_as_percent_of_their_mean_size": 26.7}, "ωB97M(2) against ωB97M-V": {"on_each_member's_sign": {"agree": 3, "disagree": 0}, "on_each_pair's_order": {"agree": 3, "disagree": 0}, "mean_difference": 4.97, "mean_absolute_difference_as_percent_of_the_mean_size": 5.1, "mean_absolute_difference_in_changes_between_members_as_percent_of_their_mean_size": 7.3}}}]}